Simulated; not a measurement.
{"formula": "BaMg4Si2", "space_group": "Cmmm", "property": "optical response and colour of a metal", "method": {"name": "r²SCAN", "program": "dft", "known_error": "In our tests on 21 metals, its reflectance near 633 nm missed the measured one by 4 percentage points in the median, but by 19 to 28 in copper, TiN and AuAl₂, and in an earlier test by 38 in VN."}, "notes": ["The spectrum is that of independent particles, without local fields or spin–orbit coupling. The free electrons' damping isn't calculated, but taken as 0.1 eV. The transitions between bands are smeared by 0.1 eV, and their lifetimes, which would smooth peaks and dips, are left out.", "A reflectance is a flat surface's at normal incidence, and the colour is that of its mirror reflection in daylight. They and ε are means over polarisations. The film is free-standing and has that mean ε, and the sunlight is AM1.5G. The sphere is far smaller than the wavelength, and a value for a range is a mean over photon energy.", "The lowest plasmon is taken as the first energy at which ε₁ rises through zero with an ε₂ under 2, or under 5 if that zero is sharp. The strongest peak of energy loss can lie far higher. Over 8 eV ε₁ often grazes zero, so the plasmon can be many eV wide, and another zero could have counted. Its energy hasn't been tested against measurement."], "values": {"unscreened_plasma_energy_of_free_electrons_eV": 3.98, "least_unscreened_plasma_energy_over_polarisations_eV": 3.43, "polarisation_of_plasmon_and_onset": "along b", "lowest_plasmon_eV": 11.87, "interband_onset_eV": null, "reflectance_percent": {"450 nm": 61, "550 nm": 58, "633 nm": 57, "650 nm": 55}, "permittivity_at_633_nm": {"ε1": 7.0, "ε2": 29}, "interband_ε2": {"0.5 eV": 15, "0.75 eV": 21, "1 eV": 17, "1.25 eV": 17, "1.5 eV": 21, "2 eV": 29, "3 eV": 14, "5 eV": 3.7}, "colour_CIELAB": {"L*": 81, "a*": 0, "b*": -2, "C*": 2}, "sunlight_absorbed_by_an_opaque_piece_percent": 45, "daylight_through_a_10_nm_film_percent": 16, "width_of_hyperbolic_range_eV": 0.0, "absorption_of_a_small_sphere_in_water_um2_per_um3": {"400 to 700 nm": 12, "700 to 1350 nm": 4.4}, "mean_interband_ε2_from_800_to_2500_nm": 18}, "structure": {"cell": {"a": 4.554, "b": 15.951, "c": 4.566}, "sites": [["Ba", "2a", 0, 0, 0], ["Mg", "4i", 0, 0.3204, 0], ["Mg", "4j", 0, 0.1768, 0.5], ["Si", "4j", 0, 0.4209, 0.5]], "relaxed_in": "r²SCAN", "starting_structure": "a calculated one from the Alexandria database"}, "ground_state": {"method": "r²SCAN", "program": "dft", "energy_above_hull_meV_per_atom": 35, "magnetic_order": "none"}, "notes_on_the_results": {"notes": ["The free electrons' plasma energy is 3.98 eV (3.7 along a, 4.7 along b and 3.4 along c). The plasmon is given for light polarised along b, where the crystal conducts best. That polarisation's ε₁ first rises through zero at 1.66 eV, but with an ε₂ of 24 that is too damped to count as a plasmon. The lowest zero that is sharp, or has little loss, is the plasmon at 11.87 eV.", "Up to 8 eV, the mean ε₂ of the transitions between bands has local peaks of 21 at 0.8 eV and 29 at 2.0 eV. For light polarised along b, the ε₂ of the transitions between bands is already over 1 at 0.3 eV, the lowest energy that is looked at, so no onset is given. A clear window, in which it stays under 1 just above the plasmon, is looked for only where the plasmon lies under 5 eV.", "At 633 nm, depending on the polarisation, it reflects 55% along a, 57% along b and 58% along c, a contrast of 3 points.", "The absorption of a small sphere of it in water has no strong, clear peak between 0.5 and 5 eV, but rises to 139 μm² per μm³ by 5 eV. The sphere's plasmon needs ε₁ near −3.5 and a small ε₂.", "From 0.71 eV to 1.65 eV, ε₁ is negative for one polarisation and positive for another, and that is the widest of several such stretches. But to count as hyperbolic it has to be larger in size than ε₂ in both, and no such range is 0.05 eV wide. Within that stretch it comes nearest at 0.88 eV, where ε is 0.59 + 13i along a, −12 + 40i along b and 6.7 + 10i along c."]}, "run_times": {"this_property": ["r²SCAN single point with independent-particle optics (7 atoms, 336 k-points, 168-point k-mesh for the optics, 82 bands, k·p interpolation between the k-points): 53 s on 4 vCPUs (AMD EPYC)."]}}